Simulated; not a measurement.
{"fragment": "H", "formula": "H", "covered_by": "P*, 16 in the cell, or 10.2 a nm²", "face": "IrSi(011)", "about": "Part of a network of reactions for the thermal atomic layer deposition of IrSi on itself. The slab was cut from the crystal at rev-vdW-DF2's lattice (a = 5.556, b = 3.295, c = 6.265 Å), and is 7.4 Å thick, with its lowest 50% of atoms held and Si outermost. In rev-vdW-DF2 it had the lowest surface energy, by only 1 to 3%, of 38 endings of 9 low-index faces that aren't polar, each in its smallest cell, at chemical potentials midway between those of the film's equilibria with its two neighbouring solids. In rev-vdW-DF2's tests of this slab with Cl, CO and an adatom, a finer k-mesh than the energies' moved an energy of adsorption by up to 0.03 eV (1.6%), and more held layers by 0.07 eV (4.1%), where the percentages are of those energies' mean size.", "method": "Plane-wave PAW DFT in our DFT code. rev-vdW-DF2 made the structures and vibrations, from starts that learned potentials proposed, and r²SCAN+rVV10, optB88-vdW and RPBE are single points on those structures. optB88-vdW is close kin to rev-vdW-DF2, so their agreement shows little. RPBE has no dispersion, so it binds large fragments too weakly, to the slab and to each other. A star marks what is adsorbed. Energies are electronic, with no zero-point energy unless they say so. PET-MAD ran with D3 dispersion. The slab is Ir48Si48, with its lowest 48 atoms held, in a cell of 1.57 nm² by 22.5 Å, with a dipole correction. Its k-mesh is 2×2 shifted for structures and 2×2 shifted for energies, which are extrapolated from a Gaussian smearing of 0.2 eV. Each energy had a search for lower electronic states. rev-vdW-DF2's also tested for a magnet, and the other methods have spin only where it found one. In a bond or a structure the slab's atoms are marked (s) and the layer's (l), and z is from the slab's highest atom under the layer alone. Atoms count as bonded within 1.22 times the sum of their covalent radii plus 0.1 Å, and hollows of different stacking aren't told apart. Wavenumbers are with the slab held still, so by the reduced mass the stretch of a bond to one of its atoms is too low, by up to about half where that atom is much the lighter. The layer is held still too, so the stretch of a heavy atom's bond to one of its light atoms can be several times too low. The layer serves as the surface. Its atoms stay near their places in the lowest arrangement found in which all touch the slab, and none of the slab's moves by over about 1.8 Å. Each energy is taken against that layer alone. Whatever the equation names is added to the whole layer. Whether such a layer would form, or last at a process's temperature, isn't tested here.", "the_layer_alone_in_rev-vdW-DF2": {"copies_by_their_bonds": {"P to 2 Ir": 8, "P to 1 Si": 8}, "contacts_of_bonding_length_between_copies": {"P–P": 16}}, "known_errors": ["Against 9 binding energies of H, O and small molecules on Ru, Rh and Ir, derived from measurements, the mean absolute error was 0.33 eV (29% of the mean size) in rev-vdW-DF2, 0.49 (43%) in r²SCAN+rVV10, 0.33 (29%) in optB88-vdW and 0.29 (25%) in RPBE. In rev-vdW-DF2, all of them were too strong. RPBE's error is mostly that of NH₃ and two alkanes, which it binds too weakly or not at all. In rev-vdW-DF2, 7 differences between them of over 0.2 eV (0.61 on average) were 25% off, and 100% had the right sign. So rev-vdW-DF2 missed our pass mark (0.2 eV and 25%, with differences under 50% off and 85% right in sign). Trends between faces are barely tested. No measured case had a halogen, a precursor or a large ligand, or was on Mo or a compound.", "That check is of clean faces. Among spectators only two values were checked, water's binding among O on Ru and CO's barrier to burning among O on Rh (with 0.44 of a layer, against the measured 0.5), and the mean absolute error was 0.18 eV (20% of the mean size) in rev-vdW-DF2, 0.33 (37%) in r²SCAN+rVV10, 0.18 (21%) in optB88-vdW and 0.27 (30%) in RPBE. These are too few for a pass.", "A lower arrangement may exist. A fragment that is no step's reactant has seldom had such a start.", "Of 161 random states and tops on covered faces, a search twice as long from another seed found one lower by over 0.1 eV for 29 (18%), by 1.12 eV at most, and only a higher one for 25. It found one for 1 of the 2 that had none.", "In 14 random cases with no spin in the narrower cells, VASP's r²SCAN+rVV10 gave the saddles' heights over their two ends within 0.008 eV of this program's on average (1.0% of their mean size), and 0.04 eV at worst."], "search": "The learned potential PET-MAD relaxed 32 starts. Another learned potential relaxed the lowest again, with more starts. DFT relaxed 5 of the proposed structures.", "reaction": "0.5 H2(g) → H*", "its_energy_eV": {"covered": {"rev-vdW-DF2": -0.14, "r²SCAN+rVV10": -0.19, "optB88-vdW": -0.17, "RPBE": 0.0, "range": "0.19 eV, 152% of their mean size (0.05 eV without RPBE)", "signs": "too near zero to tell"}, "clean": {"rev-vdW-DF2": -0.36, "r²SCAN+rVV10": -0.53, "optB88-vdW": -0.29, "RPBE": -0.23}}, "rise_from_the_clean_face_eV": {"rev-vdW-DF2": 0.22, "r²SCAN+rVV10": 0.34, "optB88-vdW": 0.12, "RPBE": 0.23, "range": "0.22 eV, 97% of their mean size (0.22 eV without RPBE)", "signs": "agree"}, "in_rev-vdW-DF2": {"bonded": "H to 1 P", "bonded_on_the_clean_face": "H to 1 Ir", "bonds_to_the_slab_Å": {"H1–P(l)": [1.44]}, "bader_charge_e": -0.41, "work_function_eV": {"the_layer_alone": 4.91, "with_it": 4.9}, "wavenumbers_cm-1": "521 656 2198", "structure_Å": "H1 0.00 0.00 2.79; P(l) -0.03 1.28 2.13"}, "notes_on_the_results": {"doubts": ["H* moves an atom of the slab or the layer by 1.14 Å, so it doesn't simply lie on the face as that was cut."]}, "run_times": ["a search for a fragment's layers with the learned potential PET-MAD (124 atoms): 3,946 s on 16 vCPUs (AMD EPYC).", "anneals by molecular dynamics, and relaxations with a learned potential, and not DFT (112 atoms): 99 s on one shared H100.", "relaxations with a learned potential, and not DFT, 2 runs (112 to 113 atoms): 1 to 5 s each on one shared H100.", "rev-vdW-DF2 relaxation of a slab in our DFT code, 10 runs (112 to 113 atoms): 109 to 638 s each on 16 vCPUs (AMD EPYC, Intel Xeon).", "rev-vdW-DF2 single point on a slab in our DFT code, with a search for lower electronic states, 4 runs (112 to 113 atoms): 55 to 462 s each on 16 vCPUs (AMD EPYC, Intel Xeon).", "a search for a fragment's poses with the learned potential PET-MAD (113 atoms): 124 s on 16 vCPUs (AMD EPYC).", "r²SCAN+rVV10 single point on a slab in our DFT code, with a search for lower electronic states, 2 runs (112 to 113 atoms): 191 to 382 s each on 16 vCPUs (AMD EPYC, Intel Xeon).", "optB88-vdW single point on a slab in our DFT code, with a search for lower electronic states, 2 runs (112 to 113 atoms): 47 to 77 s each on 16 vCPUs (AMD EPYC, Intel Xeon).", "RPBE single point on a slab in our DFT code, with a search for lower electronic states, 2 runs (112 to 113 atoms): 38 to 60 s each on 16 vCPUs (AMD EPYC, Intel Xeon).", "rev-vdW-DF2 force constants of an adsorbate by finite differences in our DFT code (113 atoms): 245 s on 16 vCPUs (Intel Xeon)."]}